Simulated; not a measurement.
{"material": "amorphous In₅₆Ge₂₃Si₂₁ oxide", "family": "amorphous oxide semiconductors", "design": {"base": "In", "second": "Ge", "second_percent": 23, "third": "Si", "third_percent": 21, "fourth": null, "fourth_percent": 0}, "nominal_atomic_percent": {"Ge": 8.46, "In": 20.59, "O": 63.24, "Si": 7.72}, "method": "One cell of this glass, which learned potentials quenched from the melt and DFT then relaxed. One cell's values scatter about the glass's. Springs kept the hot anions from pairing. So fast a quench leaves more disorder than a real glass has, and the composition may really crystallise or unmix. VASP then calculated the cells in r²SCAN+rVV10 at one k-point, without spin. A cell counts as relaxed if no force is over 0.15 eV/Å. A learned potential proposes how the ions follow a strain or a field, and directions in which it slides are pinned. That can leave one cell's modulus a fifth too high. The moduli are Voigt's averages, an upper bound. Neighbours are counted within 1.32 times the cation's usual distance to its three nearest anions, and their means are over the cations. The mean bond length averages each kind of bond's median. The formation energy is from the elements' crystals and molecules, whose runs had their own cutoff and k-meshes, with no correction. The electrons' responses are plain r²SCAN's. The spectrum is of independent electrons on a finer mesh, with the empty bands raised by HSE06's shift. Tauc's line is fitted where α is 30,000 to 200,000 per cm, and no gap is given where it ends well below the cells' lowest transitions. The index is at 633 nm, from ε∞ in a finite field, with that spectrum's dispersion.", "check_against_measurements": {"summary": "Against measurements on dense films and bulk glasses of oxides and oxynitrides, this method's mean error, and its root-mean-square error in a change, were: density 1% low and 5% (45 cases); Young's modulus 18% low and 21% (29 cases); index 1% high and 3% (34 cases); dielectric constant κ 3% low and 37% (76 cases); Tauc gap 13% low and 23% (31 cases, and 1 with no value). Over amorphous materials of all sorts, they were 1% high and 2% for 50 bond lengths, and 1% high and 13% for 53 coordination numbers. No formation energy or thermal conductivity was compared.", "properties": {"density": {"bar": "met", "least_change_taken_as_resolved": "12%"}, "Young's modulus": {"bar": "missed, with an error in a change of 21% (23% among films), against a bar of 11% and 64% for predicting no change", "least_change_taken_as_resolved": "26%"}, "refractive index": {"bar": "missed, with an error in a change of 4.1% among films, against a bar of 3.5% and 19% for predicting no change", "least_change_taken_as_resolved": "7%"}, "dielectric constant κ": {"bar": "missed, with an error in a change of 37% (45% among films), against a bar of 15% and 90% for predicting no change", "least_change_taken_as_resolved": "57%"}, "mean bond length": {"bar": "missed, with an error in a change of 2.7% among films, against a bar of 2% and 22% for predicting no change", "least_change_taken_as_resolved": "4%"}, "mean coordination number": {"bar": "missed, with an error in a change of 13% (15% among films), against a bar of 10% and 69% for predicting no change", "least_change_taken_as_resolved": "17%"}}}, "atoms_in_the_cell": {"Ge": 8, "In": 20, "O": 62, "Si": 8}, "density_g_per_cm3": 5.372, "youngs_modulus_gpa": 93.442, "mean_coordination": 5.0, "mean_bond_length_angstrom": 1.988, "formation_energy_ev_per_atom": -2.045, "static_dielectric_constant": 11.142, "refractive_index": 1.887, "bulk_modulus_gpa": 81.744, "shear_modulus_gpa": 35.679, "electronic_dielectric_constant": 3.445, "hse06_gap_between_levels_at_gamma_ev": 3.074, "failures": [], "structure_from_the_learned_potential": {"cubic_cell_side_angstrom": 10.849, "positions_angstrom": {"Ge": [[7.132, 4.637, 0.578], [3.693, 8.583, 8.911], [10.673, 7.542, 0.626], [5.626, 10.318, 5.585], [4.624, 2.712, 5.873], [4.338, 0.52, 2.797], [6.394, 10.575, 8.733], [2.105, 2.268, 1.485]], "In": [[1.755, 0.757, 9.238], [6.194, 4.862, 8.306], [6.578, 7.196, 2.976], [8.484, 1.942, 9.972], [9.753, 0.205, 4.238], [10.711, 6.714, 8.738], [0.915, 2.299, 5.691], [8.797, 5.543, 4.625], [4.84, 2.582, 10.358], [2.431, 10.648, 5.534], [10.349, 0.028, 0.991], [0.665, 4.897, 2.832], [7.435, 7.629, 10.789], [10.005, 10.701, 7.601], [1.816, 5.311, 5.743], [7.634, 2.098, 6.472], [0.318, 8.113, 3.735], [6.475, 10.523, 0.968], [2.683, 9.165, 0.815], [2.662, 5.403, 10.774]], "O": [[0.922, 0.67, 4.435], [6.766, 5.831, 10.039], [0.184, 8.748, 7.992], [1.807, 4.567, 9.043], [5.859, 3.113, 7.158], [1.597, 0.783, 0.607], [3.209, 2.244, 8.837], [3.187, 1.721, 5.921], [5.073, 7.73, 8.268], [2.815, 8.936, 7.403], [8.11, 7.573, 4.515], [4.251, 10.447, 4.372], [10.827, 6.234, 4.683], [1.158, 0.555, 7.214], [1.526, 3.802, 4.399], [8.507, 3.38, 0.959], [2.962, 1.577, 2.867], [2.964, 6.484, 4.507], [7.147, 8.72, 1.693], [9.286, 5.568, 7.982], [3.22, 7.54, 10.266], [5.839, 4.097, 1.742], [3.364, 4.1, 6.812], [7.73, 6.073, 1.466], [2.475, 5.737, 1.985], [4.327, 4.51, 9.291], [6.491, 9.274, 9.888], [7.28, 10.066, 4.935], [2.235, 8.242, 2.691], [9.576, 9.42, 5.806], [0.748, 3.301, 1.5], [0.74, 6.355, 10.567], [10.461, 0.704, 9.552], [5.863, 0.855, 9.994], [7.431, 8.374, 7.029], [8.877, 2.959, 8.24], [7.461, 2.874, 3.451], [5.273, 10.406, 7.396], [9.5, 1.334, 5.973], [10.478, 6.82, 2.174], [5.898, 1.292, 5.501], [9.413, 7.735, 10.256], [8.382, 0.346, 0.382], [3.289, 3.255, 0.623], [1.344, 8.828, 5.444], [6.761, 3.384, 10.049], [1.413, 6.705, 7.235], [6.192, 6.072, 6.68], [10.144, 9.662, 2.792], [5.304, 8.469, 5.618], [0.621, 9.109, 0.442], [4.932, 3.484, 4.298], [5.824, 1.202, 2.252], [9.593, 4.186, 3.234], [3.256, 10.097, 9.735], [8.551, 4.053, 6.039], [9.576, 1.525, 2.581], [4.639, 7.163, 2.423], [4.31, 10.115, 1.565], [6.781, 5.323, 3.93], [7.878, 0.462, 8.108], [0.256, 3.875, 6.901]], "Si": [[1.379, 8.302, 6.968], [6.186, 3.911, 3.356], [5.924, 7.629, 6.873], [3.073, 3.834, 8.405], [8.109, 8.795, 5.592], [3.175, 6.885, 2.986], [9.564, 4.124, 7.336], [8.825, 2.949, 2.535]]}}, "structure_relaxed_by_dft": {"cubic_cell_side_angstrom": 10.816, "positions_angstrom": {"Ge": [[7.185, 4.659, 0.524], [3.708, 8.517, 8.911], [10.63, 7.512, 0.656], [5.63, 10.309, 5.517], [4.614, 2.72, 5.849], [4.242, 0.587, 2.731], [6.338, 10.583, 8.671], [2.001, 2.305, 1.499]], "In": [[1.794, 0.746, 9.24], [6.153, 4.846, 8.266], [6.541, 7.19, 2.959], [8.49, 1.938, 9.937], [9.708, 0.223, 4.205], [10.65, 6.709, 8.731], [0.947, 2.265, 5.671], [8.741, 5.536, 4.655], [4.915, 2.597, 10.649], [2.453, 10.582, 5.541], [10.305, 0.002, 0.957], [0.638, 4.914, 2.88], [7.394, 7.65, 10.742], [10.0, 10.666, 7.575], [1.817, 5.27, 5.79], [7.624, 2.083, 6.454], [0.266, 8.114, 3.775], [6.386, 10.511, 0.899], [2.713, 9.031, 0.862], [2.623, 5.35, 10.779]], "O": [[0.92, 0.602, 4.443], [6.878, 5.829, 9.928], [0.182, 8.726, 7.979], [1.82, 4.464, 9.054], [5.871, 3.112, 7.113], [1.551, 0.815, 0.612], [3.283, 2.181, 8.909], [3.19, 1.696, 5.888], [5.045, 7.648, 8.188], [2.822, 8.926, 7.415], [8.087, 7.553, 4.475], [4.263, 10.465, 4.3], [10.785, 6.223, 4.732], [1.183, 0.554, 7.22], [1.536, 3.783, 4.395], [8.56, 3.426, 0.927], [2.834, 1.579, 2.889], [3.003, 6.424, 4.565], [7.066, 8.742, 1.681], [9.27, 5.601, 7.845], [3.261, 7.445, 10.264], [5.823, 4.131, 1.656], [3.395, 4.042, 6.841], [7.713, 6.104, 1.444], [2.432, 5.738, 2.028], [4.352, 4.485, 9.335], [6.401, 9.241, 9.803], [7.299, 10.055, 4.885], [2.212, 8.219, 2.768], [9.583, 9.366, 5.767], [0.661, 3.366, 1.482], [0.714, 6.313, 10.552], [10.423, 0.69, 9.532], [5.814, 0.879, 9.933], [7.405, 8.364, 6.983], [8.893, 2.972, 8.228], [7.405, 2.819, 3.329], [5.241, 10.387, 7.317], [9.491, 1.317, 5.962], [10.42, 6.803, 2.21], [5.91, 1.308, 5.435], [9.381, 7.753, 10.24], [8.318, 0.359, 0.404], [3.224, 3.298, 0.702], [1.373, 8.771, 5.45], [6.775, 3.365, 10.027], [1.449, 6.674, 7.288], [6.212, 6.037, 6.6], [10.06, 9.625, 2.766], [5.309, 8.451, 5.538], [0.654, 9.06, 0.473], [4.901, 3.454, 4.233], [5.559, 1.414, 1.914], [9.539, 4.177, 3.273], [3.251, 10.009, 9.766], [8.542, 3.995, 6.001], [9.592, 1.536, 2.55], [4.599, 7.146, 2.417], [4.303, 10.055, 1.603], [6.758, 5.288, 3.872], [7.854, 0.464, 8.068], [0.289, 3.86, 6.874]], "Si": [[1.397, 8.265, 6.981], [6.149, 3.889, 3.284], [5.913, 7.592, 6.799], [3.125, 3.753, 8.455], [8.105, 8.772, 5.553], [3.156, 6.857, 3.043], [9.56, 4.116, 7.294], [8.826, 2.955, 2.499]]}}, "run_times": ["melt and quench on the learned potential PET-MAD-S 1.6 (with VASP's single points, to correct its pressure), 6 runs (98 to 103 atoms): 3,124 to 14,329 s each on 16 vCPUs (AMD EPYC, Intel Xeon).", "r²SCAN+rVV10 relaxation in VASP, 6 runs (98 to 103 atoms): 735 to 8,930 s each on 16 vCPUs (AMD EPYC).", "r²SCAN response to a field in VASP, 4 runs (98 atoms): 1,321 to 2,398 s each on 16 vCPUs (AMD EPYC, Intel Xeon).", "r²SCAN+rVV10 force constants in VASP, 4 runs (98 atoms): 1,177 to 2,237 s each on 16 vCPUs (AMD EPYC).", "r²SCAN+rVV10 elastic constants in VASP, 6 runs (98 to 103 atoms): 2,263 to 3,655 s each on 16 vCPUs (AMD EPYC).", "HSE06 levels in VASP, 4 runs (98 atoms): 167 to 354 s each on 16 vCPUs (AMD EPYC, Intel Xeon).", "r²SCAN optical spectrum in VASP, 4 runs (98 atoms): 1,367 to 2,161 s each on 16 vCPUs (AMD EPYC, Intel Xeon)."]}